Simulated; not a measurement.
{"property": "capture of carriers at a defect's level", "host": "wurtzite AlN", "formula": "AlN", "space_group": "P6_3mc", "defect": "O on a site of N next to Sc on a site of Al", "symbol": "O_N–Sc_Al", "level": "(+1/0)", "series": ["Capture at the levels of O_N–Sc_Al in wurtzite AlN", "Capture at the (+1/0) level of O_N in wurtzite AlN, alone and with a neighbouring defect", "Capture at the (+1/0) level of Sc_Al in wurtzite AlN, alone and with a neighbouring defect"], "method": "Every value is calculated by DFT, and not measured, in our plane-wave PAW DFT code. Each is under its method's name: the screened hybrid HSE06; DD-r²SCAN, which is r²SCAN with a share of 1/ε∞ = 0.236 of unscreened exact exchange; the middle-range hybrid HISS; or plain r²SCAN, whose gap is too narrow. The cell has 160 sites, on r²SCAN's lattice, with one mean-value k-point and smooth cutoffs centred on 510 eV (HSE06 and HISS) and 540 eV (DD-r²SCAN and r²SCAN). Each charge's start came from a search of many sites, shapes and spins in r²SCAN and HSE06, on an earlier build. HSE06 relaxed those starts. To find two states that a downhill path joins, one charge's structure is then given the other charge and relaxed. Each method relaxed both states at those spins, and followed each along the line through the minima, with closed shells kept unpolarised. Lower electronic states were searched for at both minima's structures, and not at the other points. The points take a looser SCF tolerance than the default, which moved a test's energy by under 0.2 meV. Where the carrier leaves its orbital on the defect, the difference of the two curves is extended as a straight line. Levels have Kumagai and Oba's correction (Phys. Rev. B 89, 195205), and count from that method's own band edges. The ions beyond the cell are added, as a second vibration that a point charge displaces, to the relaxation energies, Huang–Rhys factors, light, barriers and cross-sections. Cross-sections follow Alkauskas, Yan and Van de Walle (Phys. Rev. B 90, 075202), on each method's anharmonic curves. All take HSE06's electron–phonon coupling with the bands within 26 meV of the edge, uncorrected for the cell's charge, and a point charge's Sommerfeld factor at HSE06's harmonic mean mass. That analysis is by our own code. There is no spin–orbit coupling, dispersion term, vibrational entropy or narrowing of the gap by vibrations.", "lab_check": {"result": "This kind missed most of the marks that were set before it was compared with measurements. Only its levels passed. The figures are HSE06's, mostly for Si, Ge and GaN, and no gate oxide or silicon nitride was checked.", "levels": "Passed in HSE06 and DD-r²SCAN, and missed in the other two. 55 of 57 were found, and missed by 0.13 eV on average (10% of the gap), and by up to 0.67. DD-r²SCAN's missed by 0.13, HISS's by 0.18 and r²SCAN's by 0.28. Differences within a host missed by 0.14 eV, which is 90% of their mean size, though those over 0.2 eV had the right sign in 93% of pairs. The only three in oxides (Ga₂O₃ and ZnO) were all about 0.4 eV too shallow (34 to 71% of their depth). HSE06's gaps of GaN and AlN are 8% too narrow, and the other hybrids' 5 to 16% too wide. Oxides' gaps may be further off.", "relaxation_energies": "Missed. 20 were too large by 0.17 eV on average (53% of the measured mean), as an offset and not a factor, and the other hybrids' were larger still. In GaN about 0.07 eV of that comes from how the measured ones are defined. Changes within a host were good to 28%, and those over 0.1 eV had the right sign in 96% of pairs. Ten phonon energies were 37% too low, largely as they leave out the ions beyond the cell.", "light": "Missed. All 16 energies were too low, by 0.45 eV on average (17%; DD-r²SCAN's missed by 12% and HISS's by 11%) and by up to 1.3 in ZnO, though changes over 0.2 eV within a host all had the right sign. Ten widths in GaN were within 11% on average, but their order was unreliable.", "cross_sections": "Missed badly. 30 of 44 got a value. The 16 that release under three times their relaxation energy were off by a median factor of 10, and by up to 10⁵. The other 14 were off by a median factor of about 6,000, and by up to 10¹⁰ or more, nearly all too low, as were all 7 at attractive centres.", "barriers": "Missed. The cross-sections' own had a value for only 11, which missed by 0.02 eV on average, or as much as their size. Of the 16 classical barriers on the curves, 8 were under 0.1 eV, and the rest were 0.12 to 2.3 eV. So a high barrier or a small cross-section here doesn't show that the real capture is slow."}, "known_error": "A random sample, of 69 levels of 25 defects, was repeated in HSE06 in a cell about twice as large, at one k-point. In gaps over 2 eV the levels moved by 0.3% of the gap on average, the relaxation energies by 1.5% of their mean and the barriers by 5% of theirs. In narrower gaps those were 1.3%, 7% and 27%, the last mostly in a few cases. Cross-sections typically moved under twofold, but at worst by over 10⁵ (in Ge). By the later, fuller set of those repeats, about one in nine distances between the minima, and one in seven Huang–Rhys factors, moved by 10% or more. Searching 26 crossings in all coordinates changed their barriers by about 20% of their mean, and lowered 5 by over 0.1 eV. In a small cell, VASP's HSE06 repeated 172 sums of the two relaxation energies to 0.3% of their mean in the wider gaps, and to 0.5% in the narrower. In one more it ended in another electronic state, and was 55% higher. A barrier that rests on an extended curve is rough. Searching 61 defects again, with three times the random moves, found a lower state at 7 of their 183 stable charges (4%).", "definitions": "Q is the mass-weighted distance along the straight line from the higher charge's minimum (x = 0) to the lower's (x = 1). A charge's relaxation energy is its energy at the other's structure above its own minimum. Its phonon energy is from the cell's curvature along Q about that minimum, and its Huang–Rhys factor counts the phonons in its relaxation. A barrier on the curves is the least classical energy at which the two states meet, with the carrier at its band's edge. Tunnelling or a crossing off the line can make a real activation energy far lower, and a repulsive centre's field adds to it. Marcus's is (released − λ)²/4λ, for the mean relaxation energy λ, where the two are within twofold. A capture is inverted if it releases more than the final charge's relaxation energy. Light's energies are vertical ones, between the level and that band's edge. They're given where they lie in the gap and both charges keep the carrier on the defect, and don't show that it glows. A width is at half height, for a Gaussian. It takes one vibration along the line for all those in the cell, and so is narrower than they would give wherever soft and stiff ones both take part. A cross-section is for direct capture by many phonons alone, into one final structure, and is the coefficient over √(3kT/m), with the density-of-states mass. It leaves out capture through excited or hydrogen-like states, other vibrations, Auger capture and light, so a real one can be far larger. The carrier is taken to be in its band, though many oxides trap holes by themselves. A host's atom between the sites, with an empty site beside it, has sometimes just swung aside by about 1 Å, with its bonds whole. A small v is a vacancy.", "notes_with_values_in_HSE06_unless_they_name_another_method": ["Some of these results are doubtful; see the notes after them."], "band_gap_eV": {"HSE06": 5.59, "DD-r²SCAN": 6.65, "HISS": 6.62, "r²SCAN": 4.91}, "level_above_valence_band_eV": {"HSE06": 4.81, "DD-r²SCAN": 5.29, "HISS": 5.33, "r²SCAN": 4.2}, "distance_between_the_minima_u½Å": {"HSE06": 1.78, "DD-r²SCAN": 1.8, "HISS": 1.77, "r²SCAN": 1.79}, "longest_move_of_an_atom_Å": {"HSE06": 0.17, "DD-r²SCAN": 0.17, "HISS": 0.16, "r²SCAN": 0.17}, "part_of_each_relaxation_energy_from_ions_beyond_the_cell_eV": 0.2, "states": [{"charge": 1, "net_spin_μB": 0, "structure_in_HSE06": "One O lies on a 4-fold site of N, with 3 Al at 1.91 to 1.94 Å and 1 Sc at 2.09 Å. One Sc lies on a 4-fold site of Al, with 3 N at 2.01 to 2.05 Å and 1 O at 2.09 Å. Those two atoms are 2.09 Å apart.", "relaxation_energy_eV": {"HSE06": 1.21, "DD-r²SCAN": 1.29, "HISS": 1.28, "r²SCAN": 1.2}, "phonon_energy_meV": {"HSE06": 52, "DD-r²SCAN": 53, "HISS": 54, "r²SCAN": 51}, "Huang_Rhys_factor": {"HSE06": 21.0, "DD-r²SCAN": 22.0, "HISS": 22.0, "r²SCAN": 21.0}}, {"charge": 0, "net_spin_μB": 1, "structure_in_HSE06": "One O lies 0.35 Å from a 4-fold site of N, with 3 Al at 1.84 to 1.96 Å and 1 Sc at 2.14 Å. One Sc lies on a 4-fold site of Al, with 3 N at 2.02 to 2.13 Å and 1 O at 2.14 Å. Those two atoms are 2.14 Å apart.", "relaxation_energy_eV": {"HSE06": 0.91, "DD-r²SCAN": 1.03, "HISS": 0.97, "r²SCAN": 0.93}, "phonon_energy_meV": {"HSE06": 50, "DD-r²SCAN": 52, "HISS": 52, "r²SCAN": 50}, "Huang_Rhys_factor": {"HSE06": 16.0, "DD-r²SCAN": 18.0, "HISS": 17.0, "r²SCAN": 16.0}}], "electron_capture": {"reaction": "O_N–Sc_Al(+1) + e⁻ → O_N–Sc_Al(0)", "centre": "attractive", "energy_released_eV": {"HSE06": 0.78, "DD-r²SCAN": 1.35, "HISS": 1.29, "r²SCAN": 0.7}, "barrier_rests_on_an_extended_curve_in": "HSE06, DD-r²SCAN, HISS and r²SCAN", "barrier_on_the_curves_eV": {"HSE06": 0.01, "DD-r²SCAN": 0.05, "HISS": 0.02, "r²SCAN": 0.02}, "Marcus's_barrier_eV": {"HSE06": 0.02, "DD-r²SCAN": 0.01, "HISS": 0.01, "r²SCAN": 0.03}, "emitted_light_eV": {"DD-r²SCAN": 0.32, "HISS": 0.31}, "absorbed_light_that_frees_the_carrier_eV": {"HSE06": 1.99, "DD-r²SCAN": 2.64, "HISS": 2.57, "r²SCAN": 1.91}, "doubts_on_the_cross_section": "A value over 1.4e-13 cm² passes what s-wave scattering allows at 300 K, so it only shows that the capture is very fast.", "direct_multiphonon_cross_section_at_300_K_cm²": {"HSE06": 1.9e-13, "DD-r²SCAN": 1.3e-13, "HISS": 2e-13, "r²SCAN": 1.3e-13}, "its_range_among_the_hybrids_in_decades": 0.2, "in_HSE06": {"coupling_eV_per_u½Å": 0.083, "coupling_taken_at": "O_N–Sc_Al(0)", "Sommerfeld_factor_at_300_K": 11.0, "coefficient_at_300_K_cm³_per_s": 4.1e-06, "cross_section_cm²": {"150 K": 4.1e-13, "450 K": 1.2e-13}, "its_activation_energy_near_300_K_eV": -0.03}}, "hole_capture": {"reaction": "O_N–Sc_Al(0) + h⁺ → O_N–Sc_Al(+1)", "centre": "neutral", "energy_released_eV": {"HSE06": 4.81, "DD-r²SCAN": 5.29, "HISS": 5.33, "r²SCAN": 4.2}, "barrier_on_the_curves_eV": {"HSE06": "over 2.5", "DD-r²SCAN": "over 2.5", "HISS": "over 2.5"}, "Marcus's_barrier_eV": {"HSE06": "over 2.5", "DD-r²SCAN": "over 2.5", "HISS": "over 2.5", "r²SCAN": 2.31}, "emitted_light_eV": {"HSE06": 3.6, "DD-r²SCAN": 4.01, "HISS": 4.05, "r²SCAN": 3.0}, "its_width_at_0_K_eV": {"HSE06": 0.65, "DD-r²SCAN": 0.67, "HISS": 0.68, "r²SCAN": 0.65}, "absorbed_light_that_frees_the_carrier_eV": {"DD-r²SCAN": 6.32, "HISS": 6.31}, "doubts_on_the_cross_section": "In HSE06 the capture releases over three times its relaxation energy, where one vibration gives far too little, and other routes usually take over. The coupling along the line is very weak, as it is where symmetry forbids it, so other vibrations, or a band just past the edge, may carry the capture.", "direct_multiphonon_cross_section_at_300_K_cm²": {"HSE06": "under 1e-24", "DD-r²SCAN": "under 1e-24", "HISS": "under 1e-24", "r²SCAN": "under 1e-24"}, "in_HSE06": {"coupling_eV_per_u½Å": 0.0003, "coupling_taken_at": "O_N–Sc_Al(0)", "Sommerfeld_factor_at_300_K": 1.0}}, "agreement_between_methods": {"the_level_lies": {"in the gap's upper half": "HSE06, DD-r²SCAN, HISS and r²SCAN"}, "the_lower_barrier_on_the_curves_is": {"the electron's": "HSE06, DD-r²SCAN, HISS and r²SCAN"}, "the_electron's_capture_is": {"not inverted": "HSE06 and r²SCAN", "inverted": "DD-r²SCAN and HISS"}, "the_hole's_capture_is": {"inverted": "HSE06, DD-r²SCAN, HISS and r²SCAN"}, "range_of_λ_among_the_hybrids_as_percent_of_its_mean": 9}, "atoms_in_HSE06": {"orbital_that_takes_the_carrier": "By Löwdin's projections at x = 0.5 and one k-point, which can make like atoms differ, it has 44% on Sc1 (mostly d), 13% on Al2 (mostly p) and 6% on Al4 (mostly p), and 4% on the half of the atoms that is furthest from the defect.", "bonds_and_near_distances_that_change_most_Å_from_+1_to_0": ["Sc1–Al2 3.20 → 2.94", "N2–Sc1 2.012 → 2.128", "N4–Sc1 2.901 → 2.991", "Al2–N5 1.844 → 1.925", "Al3–O1 1.938 → 1.857", "Al1–O1 1.907 → 1.836", "O1–Sc1 2.087 → 2.143"], "columns": "atom | place at x = 0, in Å from the defect's middle | move to x = 1, in Å | moments at x = 0 and 1, in μB | Bader charges likewise", "nearest_atoms": ["O1 | -0.87 0.50 -0.29 | -0.10 -0.07 -0.10 | 0.00 0.06 | -1.72 -1.77", "Sc1 | 0.87 -0.50 0.29 | 0.00 0.12 0.06 | 0.00 0.36 | 1.96 1.67", "Al1 | -2.33 -0.52 0.39 | -0.01 -0.02 -0.02 | 0.00 0.01 | 2.49 2.50", "Al2 | -0.72 2.28 0.39 | 0.12 -0.11 0.03 | 0.00 0.16 | 2.49 2.32", "Al3 | -0.73 0.42 -2.23 | -0.01 -0.02 -0.01 | 0.00 0.01 | 2.49 2.50", "N1 | 2.55 0.46 -0.25 | 0.05 0.00 -0.03 | 0.00 0.02 | -2.32 -2.36", "N2 | 0.88 -2.44 -0.25 | -0.02 0.02 0.00 | 0.00 0.02 | -2.32 -2.38", "N3 | 0.87 -0.50 2.35 | 0.02 -0.02 0.08 | 0.00 0.02 | -2.33 -2.37", "N4 | 0.86 -0.50 -2.61 | 0.00 0.00 -0.03 | 0.00 0.00 | -2.48 -2.48", "N6 | 0.87 3.05 -0.21 | 0.02 0.08 -0.04 | 0.00 0.06 | -2.48 -2.53", "Al4 | 2.47 2.22 0.39 | -0.06 -0.02 0.01 | 0.00 0.07 | 2.48 2.47"]}, "curves_in_HSE06": {"columns": "x | Q in u½Å | the cell's energy in eV above its own minimum, of O_N–Sc_Al(+1) | of O_N–Sc_Al(0). Brackets mark a point that the curve leaves out, as one charge's electrons are changing their state there or before it, and a dash one that wasn't obtained.", "points": ["-1.59 | -2.84 | 2.603 | –", "-1.17 | -2.09 | 1.402 | –", "-0.77 | -1.37 | 0.601 | –", "-0.37 | -0.66 | 0.140 | (1.000)", "0.00 | 0.00 | 0.000 | (0.708)", "0.25 | 0.45 | 0.063 | 0.452", "0.50 | 0.89 | 0.253 | 0.216", "0.75 | 1.34 | 0.569 | 0.057", "1.00 | 1.78 | 1.010 | 0.000", "1.40 | 2.49 | 1.965 | 0.156", "1.77 | 3.16 | 3.153 | 0.612", "2.16 | 3.84 | 4.638 | 1.408", "2.55 | 4.55 | 6.463 | 2.606"]}, "repeats": {"HSE06_in_72_sites_at_one_k_point": {"level_above_valence_band_eV": 4.77, "distance_u½Å": 1.71, "relaxation_energies_eV": [1.19, 0.89], "barriers_eV": {"electron": 0.0, "hole": "over 2.5"}, "sum_of_that_cell's_own_two_relaxation_energies_at_those_structures_eV": {"HSE06 in our DFT code": 1.556, "HSE06 in VASP 6.6.1, at 600 eV": 1.557}}}, "host_crystal": {"primitive_cell_Å": ["3.1071 0.0000 0.0000", "-1.5536 2.6908 0.0000", "0.0000 0.0000 4.9789"], "supercell_matrix": [[-4, 0, 0], [1, -2, 2], [2, 5, 0]], "nearest_image_Å": 12.4, "means_over_directions_in_r²SCAN": {"optical_permittivity": 4.24, "static_permittivity": 8.23, "mean_longitudinal_optical_phonon_meV": 113}, "masses_of_one_band_and_valley_in_HSE06": {"electron": {"density_of_states": 0.3, "harmonic_mean": 0.3}, "hole": {"density_of_states": 1.6, "harmonic_mean": 0.64}}}, "notes_on_the_results": {"notes_with_values_in_HSE06_unless_they_name_another_method": ["In HSE06, HISS and r²SCAN the carrier changes its orbital on the defect between the minima. The curves keep to one orbital, so barriers beyond that change are less sure."]}, "run_times": ["HSE06 relaxation and search for lower electronic states in our DFT code, 3 runs (160 atoms): 15 to 18 s each on one H100.", "HSE06 in our DFT code: both charges' relaxations, the points of both curves, and the searches for lower electronic states, 2 runs (72 to 160 atoms): 73 to 141 s each on one H100.", "HSE06 relaxation of the perfect supercell, and band edges in the primitive cell, in our DFT code (160 atoms): 10 s on one H200.", "HSE06 electron–phonon couplings with the band edges in our DFT code (160 atoms): 86 s on one H100.", "DD-r²SCAN in our DFT code: both charges' relaxations, the points of both curves, and the searches for lower electronic states (160 atoms): 202 s on one H100.", "DD-r²SCAN relaxation of the perfect supercell, and band edges in the primitive cell, in our DFT code (160 atoms): 15 s on one H200.", "HISS in our DFT code: both charges' relaxations, the points of both curves, and the searches for lower electronic states (160 atoms): 216 s on one H100.", "HISS relaxation of the perfect supercell, and band edges in the primitive cell, in our DFT code (160 atoms): 26 s on one H200.", "r²SCAN in our DFT code: both charges' relaxations, the points of both curves, and the searches for lower electronic states (160 atoms): 473 s on 32 vCPUs (Intel Xeon 6975P-C).", "r²SCAN relaxation of the perfect supercell, and band edges in the primitive cell, in our DFT code (160 atoms): 20 s on one H200.", "HSE06 relaxation of the perfect supercell, and band edges in the primitive cell, in our DFT code (72 atoms): 11 s on one H100."]}